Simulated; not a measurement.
{"formula": "Rb2TlGa3F12", "space_group": "R-3m", "property": "orbital make-up of the electronic states", "method": {"name": "r²SCAN, with Löwdin's projections of the states", "program": "our DFT code", "known_error": "In our tests on 61 crystals, our DFT code and VASP agreed within 0.05 eV on a centre and 1 point on a share nine times in ten, but another choice of orbitals often changes a share by 10 to 60% of itself, and typically moves a centre by 0.1 eV, or by 0.3 for an early metal's d and 0.7 for a metal's p."}, "notes": ["Our DFT code projects the states on free atoms' orbitals, made orthogonal by Löwdin's method, and our own script averages over energy, so counts and shares are approximate.", "A shell's centre is the mean energy of the middle 80% of its filled states, over all its element's atoms, and its marks are the means around their 10% and 90% points. Its count includes its share of the bonds, so a formally empty shell has one too.", "What a shell has below the lowest energy that is counted, as in the 2s bands of N, O and F, is left out, so its count can be short.", "Energies are from the valence-band top, and states are counted down to −12 eV, or −17 for Rb 4p, Tl 6s and Ga 4s. A shell may have gaps between its marks, so its centre is a mean and needn't be a level. Weight in a distant band can pull a mark far out, and the centre too.", "The shares of the highest filled and the lowest empty state are means over any states that are degenerate with them. Those within 0.3 eV can differ, since a flatter band nearby can outweigh that state.", "The rest of the states lies in shells that aren't named, such as most elements' outer s, or in no orbital, as between the atoms. At the lowest empty state it is so large that the named shells are a poor description. Most metals' empty p shells aren't projected on, so their neighbours' counts and shares take in part of that weight.", "These states are calculated without spin–orbit coupling, which would split Rb 4p and Tl 6p.", "The remaining notes are on the crystal's structure and ground state.", "Without spin–orbit coupling, the gap in r²SCAN of a halide of Tl or Pb is typically about 10% too narrow."], "structure": {"cell": {"a": 7.334, "c": 18.236}, "sites": [["Rb", "6c", 0, 0, 0.3818], ["Tl", "3a", 0, 0, 0], ["Ga", "9d", 0.5, 0, 0.5], ["F", "18h", 0.128, 0.872, 0.1506], ["F", "18h", 0.1401, 0.8599, 0.7352]], "relaxed_in": "r²SCAN", "starting_structure": "a calculated one from the Alexandria database"}, "values": {"filled_shells": {"Rb 4p": {"electrons_per_atom": 6.0, "centre_eV": -8.49, "lower_mark_eV": -8.6, "upper_mark_eV": -8.4}, "Tl 6s": {"electrons_per_atom": 1.8, "centre_eV": -1.46, "lower_mark_eV": -4.6, "upper_mark_eV": 0.0}, "Tl 6p": {"electrons_per_atom": 0.4, "centre_eV": -3.2, "lower_mark_eV": -5.2, "upper_mark_eV": -2.2}, "Ga 4s": {"electrons_per_atom": 0.4, "centre_eV": -6.8, "lower_mark_eV": -7.6, "upper_mark_eV": -4.6}, "Ga 4p": {"electrons_per_atom": 0.6, "centre_eV": -4.8, "lower_mark_eV": -6.4, "upper_mark_eV": -3.1}, "F 2p": {"electrons_per_atom": 5.6, "centre_eV": -3.19, "lower_mark_eV": -5.5, "upper_mark_eV": -2.0}}, "shares_within_0.3_eV_of_the_valence_band_top_percent": {"Tl 6s": 55, "F 2p": 41, "Ga 4p": 1, "the rest": 3}, "shares_within_0.3_eV_of_the_conduction_band_bottom_percent": {"Ga 4s": 34, "Tl 6p": 15, "F 2p": 14, "Tl 6s": 3, "Ga 4p": 2, "the rest": 32}, "shares_of_the_highest_filled_state_percent": {"Tl 6s": 55, "F 2p": 42, "Ga 4p": 1, "the rest": 1}, "shares_of_the_lowest_empty_state_percent": {"Ga 4s": 36, "F 2p": 11, "Tl 6s": 7, "the rest": 46}}, "ground_state": {"method": "r²SCAN", "program": "our DFT code", "energy_above_hull_meV_per_atom": 13, "magnetic_order": "none"}, "notes_on_the_results": {"notes": ["The highest energy at which Rb 4p holds most of the states is −8.35 eV, and the next band begins 0.75 eV above that."]}, "run_times": {"this_property": ["Our DFT code, r²SCAN single point with density of states (18 atoms, 5×5×5 k-mesh, 10×10×10 k-mesh for the density of states): 15 s on 16 vCPUs (AMD EPYC)."]}}